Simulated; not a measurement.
{"formula": "GaAl2N3", "space_group": "Cm", "property": "point defect", "of": {"defect": "interstitial H"}, "method": {"name": "r²SCAN supercell at one k-point, searched from several starting structures in PBEsol, corrected for its size, and set against HSE06's band edges", "program": "VASP 6.6.1, with our DFT code for the band edges and the permittivity, and pydefect 0.10.1 for the correction", "known_error": "Hydrogen's levels were 0.07 eV from measured ones on average in eight semiconductors, though in wide gaps it came out deep where a shallow state is also seen; formation energies were 0.5 eV off for Schottky and Frenkel pairs, nearly all in halides, and a like calculation of neutral oxygen vacancies was 0.8 eV off."}, "notes": ["Charges from +1 to −1 were calculated, in a supercell of 96 atoms whose images lie 9.7 Å apart. There, at one mean-value k-point, away from Γ, VASP relaxed eleven defect structures with PBEsol, and then, with r²SCAN, the best at each charge that the defect held. A relaxation stops, often at its first step in the second functional, once it is predicted to gain under 4 meV more in the first or 8 meV in the second, and that gain is counted. One that runs out of steps may have up to 50 meV left. The size correction (after Kumagai and Oba) uses a static permittivity of 8.3 to 9.5 by axis.", "Only its likeliest places were calculated, so a lower one may have been missed. Only the nearest neighbours are listed, so longer bonds may be left out. HSE06 often makes so wide a gap too narrow, by a few tenths of an eV or, in the widest, by over 2 eV, so levels may lie further from one edge or both than is given, and one just inside the true gap may be missed. The edges' error also passes into the formation energies of charged states, and of those with a shallow or localised carrier.", "The remaining notes are on the crystal's structure and ground state.", "The gap in r²SCAN is typically 20 to 30% too narrow, by our tests."], "values": {"host_band_gap_eV": 4.68, "stable_charges": [1, -1], "transition_levels": [{"charges": "+1/-1", "above_valence_band_eV": 2.91, "below_conduction_band_eV": 1.77}], "formation_energy_with_fermi_level_at_valence_band_top_eV": {"+1": -0.07, "0": 3.57, "-1": 5.75}, "formation_energy_with_fermi_level_in_mid_gap_eV": 2.27, "growth_for_these_energies": {"favours_the_defect": "most", "chemical_potentials_from_elements_at_0_K_eV": {"H": -0.71}, "in_equilibrium_with": ["H₂ gas at 1000 K and 1 bar"]}}, "structure": {"cell": {"a": 11.475, "b": 3.131, "c": 7.414, "beta": 104.81}, "sites": [["Ga", "2a", 0, 0, 0], ["Ga", "2a", 0.3325, 0, 0.6641], ["Al", "2a", 0.0556, 0, 0.6086], ["Al", "2a", 0.3866, 0, 0.2773], ["Al", "2a", 0.6655, 0, 0.3325], ["Al", "2a", 0.7208, 0, 0.945], ["N", "2a", 0.1281, 0, 0.8691], ["N", "2a", 0.1785, 0, 0.4785], ["N", "2a", 0.4621, 0, 0.5367], ["N", "2a", 0.5144, 0, 0.1574], ["N", "2a", 0.7913, 0, 0.2067], ["N", "2a", 0.8451, 0, 0.8202]], "relaxed_in": "r²SCAN", "starting_structure": "a calculated one from the Materials Project"}, "ground_state": {"method": "r²SCAN", "program": "our DFT code", "energy_above_hull_meV_per_atom": 6, "magnetic_order": "none"}, "notes_on_the_results": {"notes": ["Aligned by the mean electrostatic potential, HSE06's valence-band top lies 0.63 eV below r²SCAN's, and its conduction-band bottom 0.16 eV above r²SCAN's, whose gap is 3.89 eV with the supercell's settings. Unless it is said below, a deep level stays put while those edges move, so its depth changes by that edge's shift.", "The level (+1/−1) takes more than one electron at once (negative U), and there the charge 0 lies 0.73 eV higher.", "At a charge of +1, it has 1 N at 1.04 Å. At a charge of −1, it has 3 Al at 1.74 to 1.76 Å.", "H₂ is taken as no richer than at 1000 K and 1 bar, and all else is at 0 K. With the Fermi level less than 0.07 eV above the valence-band top its energy is below zero, so it would form until it had pushed the Fermi level back."]}, "run_times": {"this_property": ["Our DFT code, r²SCAN single point (12 atoms, 81 k-points): 15 s on 4 vCPUs (AMD EPYC 7R13).", "Our DFT code, HSE06 single point (12 atoms, 48 k-points): 28 s on 16 vCPUs (AMD EPYC).", "Our DFT code, r²SCAN single point with band energies (12 atoms, 162 k-points, bands at 4 k-points): 13 s on 4 vCPUs (AMD EPYC).", "Our DFT code, r²SCAN DFPT Γ-point phonons, permittivity and Born charges with their ground state (12 atoms, 81 k-points, further k-points of its own for the field's response): 54 s on 4 vCPUs (Intel Xeon 6975P-C).", "pydefect, finite-size charge corrections, 11 runs: 2 to 3 s each on 4 vCPUs (AMD EPYC), summing to 24 s.", "Its runs, timed or not, include those on the perfect crystal, and any on an element, but not those behind its hull of competing phases."]}}